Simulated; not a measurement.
{"material": "amorphous Hf₀.₆Y₀.₄O₁.₈ on Si", "family": "amorphous insulators on silicon, germanium and other cubic channels", "design": {"channel": "Si", "host": "Hf", "guest": "Y", "share": 0.4, "nitrogen": 0}, "what": "one periodic stack of amorphous Hf₀.₆Y₀.₄O₁.₈ and Si(001), with two interfaces", "formula": "Hf24Y16O88Si88", "method": "A stack is periodic, with two abrupt interfaces on Si(001), and has no native oxide, interlayer, hydrogen or fixed charge. The insulator has just enough extra anions to take the electrons of the faces' cut bonds. The insulator was melted and quenched between the faces by the learned potential PET-MAD, with every mass set to 25 u, under restraints that keep the channel whole, its back bonds free of anions, the anions apart and the film unpolarised. Then r²SCAN relaxed it for up to about eight steps at one k-point, with the channel's inner planes held, and lined up the two sides by the potentials at their atoms. The insulator's edges are medians over 6 cells of the glass alone, which PET-MAD quenched and r²SCAN relaxed. They are from PBE0 with 1/ε∞ of exact exchange, in one snapshot of PET-MAD's zero-point and 300 K vibrations. The channel's edges are HSE06's at r²SCAN's lattice, with the valence edge raised as spin–orbit coupling raises r²SCAN's. The code is our DFT code, but for the channel's lattice and spin–orbit shift and the glass's ε∞, which are VASP's.", "check_against_measurements": {"summary": "This method failed its check, against internal photoemission from one group on 12 channels and photoemission from seven groups on silicon. Between channels, a change in the insulator's conduction edge over the channel's valence edge was 0.68 eV off (root mean square), where 0.5 was allowed and predicting no change gives 0.70. A change of insulator was 0.69 eV off for electrons, against 0.64, and 0.87 for holes, against 0.92. Without silica, both were about twice as far off as predicting no change. Against internal photoemission, the conduction edges of insulators other than silica lay 0.5 eV too low on silicon, on average, and 0.5 eV too high on germanium. Barriers for holes were 0.7 eV too high on average, and Al₂O₃'s and HfO₂'s on silicon 0.9 to 2.3 eV too high. Nine of the alloy channels weren't compared, SiGe among them. The channel's gap, which the barrier for electrons subtracts, is unchecked, as are the density, the permittivity and the bonds.", "properties": {}}, "caveats": ["The potential feels no long-range field, and it sets where the ions near the interface end up, and so the interface's dipole. Melting eight pairs again in r²SCAN moved their mean barriers by up to 0.7 eV, and the standard errors leave that out.", "A stack has a gap if r²SCAN gives it over 0.3 eV at its one k-point. The others are averaged in, and the mean is unsound if they are the majority.", "By our own rule, a cell is partly crystallised if its cations' strongest Bragg peak is over half a perfect crystal's. Glassy ones have 0.15 to 0.4 of it, and some lie between.", "The hybrid's gaps of these glasses can miss those of real films by about 2 eV either way. Silica's is 9.9 eV against a measured 8.9 (Afanas'ev and Stesmans, 2000)."], "against_photoemission": "This very pair wasn't compared. In the check's HfO₂ on Si, the insulator's conduction edge over the channel's valence edge is 0.65 eV below the median of 3 series of measurements (whose values span 0.1 eV), and the barrier for holes is 1.12 eV above the median of 6 series of measurements (whose values span 0.6 eV). In the check's Hf₀.₇Si₀.₃O₂ on Si, the insulator's conduction edge over the channel's valence edge is 0.37 eV below the median of 2 series of measurements (whose values span 0.5 eV), and the barrier for holes is 1.20 eV above the median of 2 series of measurements (whose values span 0.6 eV). In the check's Hf₀.₉Si₀.₁O₂ on Si, the insulator's conduction edge over the channel's valence edge is 0.25 eV below one group's measured value, and the barrier for holes is 0.63 eV above one group's measured value. This design may miss by another amount.", "this_stack": {"electron_barrier_ev": 1.533, "hole_barrier_ev": 3.576, "r2scan_gap_at_one_k_point_ev": 1.135}, "mean_of_all_stacks": {"electron_barrier_ev": 1.6, "hole_barrier_ev": 3.505, "percent_with_a_gap": 100.0}, "partly_crystallised": false, "strongest_bragg_peak_of_the_cations": 0.257, "mean_atom_of_the_channel_faces": {"bonds_to_insulator_anions": 2.062, "bonds_to_insulator_cations": 0.0, "bonds_along_the_face": 0.0, "share_with_under_four_bonds": 0.0}, "largest_force_left_ev_angstrom": 0.095, "quench_ps": 14.1, "structure_from_learned_potential": {"lattice_angstrom": [[10.88, 0.0, 0.0], [0.0, 10.88, 0.0], [0.0, 0.0, 30.19]], "sites_fractional": [["Si", 0.9717, 0.9837, 0.4484], ["Si", 0.2469, 0.2878, 0.456], ["Si", 0.0103, 0.5243, 0.4496], ["Si", 0.2282, 0.7268, 0.4534], ["Si", 0.5167, 0.0384, 0.4473], ["Si", 0.7391, 0.2256, 0.4503], ["Si", 0.4674, 0.484, 0.4554], ["Si", 0.763, 0.7762, 0.4545], ["Si", 0.1169, 0.3819, 0.4045], ["Si", 0.3642, 0.1426, 0.4086], ["Si", 0.1259, 0.8769, 0.4089], ["Si", 0.3707, 0.6245, 0.4063], ["Si", 0.6212, 0.3772, 0.4116], ["Si", 0.8686, 0.1204, 0.4012], ["Si", 0.6197, 0.8801, 0.4073], ["Si", 0.8648, 0.6309, 0.4076], ["Si", 0.9988, 0.2492, 0.3602], ["Si", 0.2498, 0.0036, 0.363], ["Si", 0.9994, 0.7515, 0.362], ["Si", 0.2488, 0.5007, 0.3598], ["Si", 0.4994, 0.2548, 0.3621], ["Si", 0.745, 0.9947, 0.3586], ["Si", 0.4989, 0.7493, 0.3621], ["Si", 0.7447, 0.4995, 0.3631], ["Si", 0.125, 0.125, 0.3153], ["Si", 0.375, 0.375, 0.3153], ["Si", 0.125, 0.625, 0.3153], ["Si", 0.375, 0.875, 0.3153], ["Si", 0.625, 0.125, 0.3153], ["Si", 0.875, 0.375, 0.3153], ["Si", 0.625, 0.625, 0.3153], ["Si", 0.875, 0.875, 0.3153], ["Si", 0.0, 0.0, 0.2703], ["Si", 0.25, 0.25, 0.2703], ["Si", 0.0, 0.5, 0.2703], ["Si", 0.25, 0.75, 0.2703], ["Si", 0.5, 0.0, 0.2703], ["Si", 0.75, 0.25, 0.2703], ["Si", 0.5, 0.5, 0.2703], ["Si", 0.75, 0.75, 0.2703], ["Si", 0.125, 0.375, 0.2252], ["Si", 0.375, 0.125, 0.2252], ["Si", 0.125, 0.875, 0.2252], ["Si", 0.375, 0.625, 0.2252], ["Si", 0.625, 0.375, 0.2252], ["Si", 0.875, 0.125, 0.2252], ["Si", 0.625, 0.875, 0.2252], ["Si", 0.875, 0.625, 0.2252], ["Si", 0.0, 0.25, 0.1802], ["Si", 0.25, 0.0, 0.1802], ["Si", 0.0, 0.75, 0.1802], ["Si", 0.25, 0.5, 0.1802], ["Si", 0.5, 0.25, 0.1802], ["Si", 0.75, 0.0, 0.1802], ["Si", 0.5, 0.75, 0.1802], ["Si", 0.75, 0.5, 0.1802], ["Si", 0.125, 0.125, 0.1351], ["Si", 0.375, 0.375, 0.1351], ["Si", 0.125, 0.625, 0.1351], ["Si", 0.375, 0.875, 0.1351], ["Si", 0.625, 0.125, 0.1351], ["Si", 0.875, 0.375, 0.1351], ["Si", 0.625, 0.625, 0.1351], ["Si", 0.875, 0.875, 0.1351], ["Si", 0.0015, 0.9942, 0.0895], ["Si", 0.2629, 0.242, 0.0892], ["Si", 0.0079, 0.489, 0.0911], ["Si", 0.2593, 0.7446, 0.0895], ["Si", 0.5061, 0.995, 0.0878], ["Si", 0.7544, 0.2488, 0.0881], ["Si", 0.502, 0.4952, 0.0885], ["Si", 0.7564, 0.747, 0.0887], ["Si", 0.1445, 0.3758, 0.0454], ["Si", 0.3746, 0.1069, 0.0417], ["Si", 0.125, 0.859, 0.0463], ["Si", 0.3831, 0.6212, 0.0414], ["Si", 0.6226, 0.3671, 0.0415], ["Si", 0.8865, 0.125, 0.0429], ["Si", 0.6388, 0.8738, 0.0406], ["Si", 0.8794, 0.6074, 0.0471], ["Si", 0.0416, 0.2326, 0.0028], ["Si", 0.1927, 0.9854, 0.9894], ["Si", 0.0285, 0.7008, 0.0036], ["Si", 0.2479, 0.5092, 0.9938], ["Si", 0.5185, 0.2174, 0.9963], ["Si", 0.7458, 0.0241, 0.9954], ["Si", 0.528, 0.7288, 0.9976], ["Si", 0.7342, 0.5129, 0.9996], ["O", 0.5625, 0.7151, 0.8665], ["Hf", 0.3849, 0.8701, 0.9041], ["O", 0.7214, 0.7409, 0.5055], ["Y", 0.6806, 0.0182, 0.7587], ["Y", 0.6703, 0.3883, 0.8213], ["Hf", 0.8112, 0.2453, 0.7143], ["Hf", 0.5928, 0.5044, 0.7178], ["O", 0.8095, 0.77, 0.8181], ["O", 0.0977, 0.9129, 0.6499], ["O", 0.9721, 0.4854, 0.4998], ["Y", 0.0022, 0.8947, 0.7299], ["O", 0.0316, 0.0205, 0.7892], ["O", 0.2757, 0.7401, 0.5031], ["O", 0.2546, 0.9948, 0.8746], ["O", 0.4458, 0.021, 0.6013], ["Hf", 0.7323, 0.705, 0.7604], ["Hf", 0.9697, 0.0744, 0.6378], ["Y", 0.4102, 0.8431, 0.7503], ["O", 0.6825, 0.1175, 0.6979], ["O", 0.7655, 0.782, 0.9036], ["O", 0.7854, 0.5941, 0.7068], ["O", 0.3256, 0.7453, 0.8602], ["O", 0.6087, 0.5699, 0.7877], ["Y", 0.4774, 0.7158, 0.643], ["O", 0.1289, 0.5635, 0.5837], ["O", 0.8281, 0.219, 0.6412], ["O", 0.042, 0.2612, 0.8664], ["O", 0.7937, 0.2691, 0.8665], ["O", 0.6751, 0.9939, 0.5607], ["O", 0.2547, 0.3377, 0.6957], ["Hf", 0.4767, 0.3862, 0.6245], ["O", 0.9996, 0.0227, 0.873], ["O", 0.9466, 0.7498, 0.963], ["Hf", 0.9344, 0.8839, 0.9195], ["Hf", 0.9744, 0.5399, 0.7148], ["O", 0.3145, 0.387, 0.596], ["O", 0.0001, 0.2777, 0.9537], ["O", 0.9553, 0.0947, 0.7054], ["O", 0.1565, 0.2561, 0.4979], ["O", 0.665, 0.7228, 0.6079], ["O", 0.4932, 0.261, 0.9445], ["Hf", 0.9533, 0.552, 0.5622], ["Y", 0.1421, 0.3779, 0.6288], ["O", 0.9086, 0.5302, 0.6322], ["Hf", 0.7835, 0.3848, 0.6137], ["O", 0.4486, 0.3996, 0.7451], ["O", 0.363, 0.6465, 0.7672], ["O", 0.0315, 0.7859, 0.8733], ["Hf", 0.9662, 0.6557, 0.8297], ["Y", 0.1146, 0.2144, 0.7289], ["Hf", 0.4028, 0.2198, 0.7251], ["O", 0.2823, 0.7312, 0.6138], ["O", 0.7963, 0.0028, 0.9445], ["O", 0.9587, 0.7384, 0.584], ["O", 0.283, 0.9384, 0.7925], ["O", 0.4487, 0.9856, 0.491], ["O", 0.6591, 0.4281, 0.6606], ["O", 0.8015, 0.5393, 0.8632], ["O", 0.4705, 0.2239, 0.6627], ["Y", 0.6508, 0.1418, 0.8979], ["Y", 0.321, 0.6067, 0.5541], ["O", 0.1155, 0.6279, 0.4576], ["O", 0.6215, 0.2949, 0.5929], ["Hf", 0.1561, 0.3657, 0.8227], ["O", 0.8031, 0.165, 0.775], ["O", 0.7043, 0.3687, 0.7472], ["O", 0.31, 0.451, 0.9491], ["Y", 0.2822, 0.0107, 0.6473], ["O", 0.7644, 0.5106, 0.5613], ["Hf", 0.9238, 0.1491, 0.827], ["Y", 0.9249, 0.3993, 0.9007], ["Y", 0.1364, 0.1363, 0.9112], ["Hf", 0.6819, 0.612, 0.9058], ["O", 0.4979, 0.547, 0.59], ["O", 0.7488, 0.0283, 0.8435], ["O", 0.8024, 0.8568, 0.7274], ["O", 0.5844, 0.6994, 0.7102], ["O", 0.4343, 0.5278, 0.6746], ["O", 0.3941, 0.8684, 0.6813], ["Y", 0.8093, 0.7439, 0.6536], ["Y", 0.3743, 0.1122, 0.8272], ["O", 0.5212, 0.9767, 0.8783], ["O", 0.8427, 0.9378, 0.6276], ["O", 0.5956, 0.8452, 0.7874], ["O", 0.4915, 0.0958, 0.7653], ["O", 0.0741, 0.9621, 0.9539], ["O", 0.1384, 0.4793, 0.7628], ["Hf", 0.4298, 0.6163, 0.8299], ["O", 0.4781, 0.7717, 0.9499], ["O", 0.2739, 0.0924, 0.7112], ["O", 0.1289, 0.1717, 0.6377], ["O", 0.83, 0.2555, 0.4921], ["O", 0.8713, 0.8786, 0.4688], ["O", 0.4792, 0.761, 0.5575], ["O", 0.5281, 0.2518, 0.8541], ["O", 0.6341, 0.6223, 0.9793], ["Hf", 0.1303, 0.9074, 0.8296], ["O", 0.133, 0.6056, 0.9825], ["O", 0.8973, 0.5854, 0.7737], ["O", 0.7808, 0.4789, 0.949], ["O", 0.0518, 0.5034, 0.8541], ["O", 0.0162, 0.2755, 0.7879], ["O", 0.9961, 0.7202, 0.6885], ["O", 0.2702, 0.2443, 0.7833], ["Hf", 0.6729, 0.8608, 0.8512], ["O", 0.9642, 0.3592, 0.6997], ["Y", 0.8603, 0.9219, 0.5524], ["Hf", 0.2888, 0.5035, 0.7245], ["Hf", 0.624, 0.6314, 0.5499], ["O", 0.629, 0.1292, 0.465], ["O", 0.3551, 0.3878, 0.4715], ["Hf", 0.4059, 0.3699, 0.8974], ["O", 0.0664, 0.7709, 0.7878], ["O", 0.9476, 0.0997, 0.5713], ["O", 0.1554, 0.5586, 0.6763], ["O", 0.3081, 0.9524, 0.958], ["O", 0.5116, 0.552, 0.5008], ["O", 0.9676, 0.3549, 0.5762], ["O", 0.5497, 0.4892, 0.8796], ["Hf", 0.1093, 0.7116, 0.6317], ["Hf", 0.5082, 0.9359, 0.5492], ["O", 0.1625, 0.1404, 0.9889], ["Y", 0.6311, 0.1147, 0.6268], ["Hf", 0.9866, 0.2258, 0.5239], ["O", 0.0008, 0.0491, 0.4952], ["O", 0.3256, 0.4702, 0.8435], ["O", 0.277, 0.2528, 0.875], ["O", 0.6338, 0.1222, 0.9811]]}, "structure_after_r2scan": {"lattice_angstrom": [[10.88, 0.0, 0.0], [0.0, 10.88, 0.0], [0.0, 0.0, 30.19]], "sites_fractional": [["Si", 0.9759, 0.9831, 0.4464], ["Si", 0.2438, 0.2909, 0.4573], ["Si", 0.008, 0.5283, 0.4481], ["Si", 0.2312, 0.724, 0.4533], ["Si", 0.5163, 0.0385, 0.4466], ["Si", 0.7402, 0.2212, 0.4503], ["Si", 0.4667, 0.4828, 0.4545], ["Si", 0.7663, 0.7841, 0.4546], ["Si", 0.1138, 0.3811, 0.4051], ["Si", 0.3624, 0.1444, 0.4096], ["Si", 0.1286, 0.8744, 0.4087], ["Si", 0.3727, 0.6239, 0.406], ["Si", 0.6231, 0.3762, 0.4126], ["Si", 0.8685, 0.1187, 0.4006], ["Si", 0.6198, 0.8816, 0.4074], ["Si", 0.8636, 0.636, 0.4072], ["Si", 0.9986, 0.2485, 0.36], ["Si", 0.2508, 0.004, 0.363], ["Si", 0.0008, 0.7522, 0.3615], ["Si", 0.2479, 0.4997, 0.36], ["Si", 0.4993, 0.2548, 0.3625], ["Si", 0.7447, 0.9943, 0.358], ["Si", 0.5, 0.7492, 0.3617], ["Si", 0.745, 0.5001, 0.3631], ["Si", 0.125, 0.125, 0.3153], ["Si", 0.375, 0.375, 0.3153], ["Si", 0.125, 0.625, 0.3153], ["Si", 0.375, 0.875, 0.3153], ["Si", 0.625, 0.125, 0.3153], ["Si", 0.875, 0.375, 0.3153], ["Si", 0.625, 0.625, 0.3153], ["Si", 0.875, 0.875, 0.3153], ["Si", 0.0, 0.0, 0.2703], ["Si", 0.25, 0.25, 0.2703], ["Si", 0.0, 0.5, 0.2703], ["Si", 0.25, 0.75, 0.2703], ["Si", 0.5, 0.0, 0.2703], ["Si", 0.75, 0.25, 0.2703], ["Si", 0.5, 0.5, 0.2703], ["Si", 0.75, 0.75, 0.2703], ["Si", 0.125, 0.375, 0.2252], ["Si", 0.375, 0.125, 0.2252], ["Si", 0.125, 0.875, 0.2252], ["Si", 0.375, 0.625, 0.2252], ["Si", 0.625, 0.375, 0.2252], ["Si", 0.875, 0.125, 0.2252], ["Si", 0.625, 0.875, 0.2252], ["Si", 0.875, 0.625, 0.2252], ["Si", 0.0, 0.25, 0.1802], ["Si", 0.25, 0.0, 0.1802], ["Si", 0.0, 0.75, 0.1802], ["Si", 0.25, 0.5, 0.1802], ["Si", 0.5, 0.25, 0.1802], ["Si", 0.75, 0.0, 0.1802], ["Si", 0.5, 0.75, 0.1802], ["Si", 0.75, 0.5, 0.1802], ["Si", 0.125, 0.125, 0.1351], ["Si", 0.375, 0.375, 0.1351], ["Si", 0.125, 0.625, 0.1351], ["Si", 0.375, 0.875, 0.1351], ["Si", 0.625, 0.125, 0.1351], ["Si", 0.875, 0.375, 0.1351], ["Si", 0.625, 0.625, 0.1351], ["Si", 0.875, 0.875, 0.1351], ["Si", 0.0, 0.9954, 0.0896], ["Si", 0.2593, 0.2445, 0.089], ["Si", 0.0041, 0.4931, 0.0913], ["Si", 0.2557, 0.7476, 0.0896], ["Si", 0.5025, 0.9991, 0.0879], ["Si", 0.752, 0.2507, 0.0886], ["Si", 0.5003, 0.4972, 0.0888], ["Si", 0.7528, 0.7498, 0.0889], ["Si", 0.1392, 0.3793, 0.0459], ["Si", 0.3669, 0.1072, 0.0407], ["Si", 0.1214, 0.8617, 0.0456], ["Si", 0.3796, 0.6237, 0.0422], ["Si", 0.6193, 0.3688, 0.0416], ["Si", 0.8824, 0.1268, 0.0435], ["Si", 0.6339, 0.8775, 0.0407], ["Si", 0.8745, 0.6111, 0.0472], ["Si", 0.0328, 0.2391, 0.0033], ["Si", 0.197, 0.9971, 0.9929], ["Si", 0.0233, 0.7049, 0.0041], ["Si", 0.2426, 0.5139, 0.9952], ["Si", 0.513, 0.2207, 0.9971], ["Si", 0.7401, 0.0285, 0.9962], ["Si", 0.5217, 0.7334, 0.9982], ["Si", 0.7289, 0.5165, 0.0003], ["O", 0.5561, 0.7188, 0.8655], ["Hf", 0.3769, 0.8754, 0.9045], ["O", 0.722, 0.7449, 0.5058], ["Y", 0.6785, 0.0177, 0.7579], ["Y", 0.66, 0.394, 0.8237], ["Hf", 0.7957, 0.2491, 0.7112], ["Hf", 0.5946, 0.4981, 0.7176], ["O", 0.804, 0.7729, 0.819], ["O", 0.0955, 0.9033, 0.6502], ["O", 0.9645, 0.4978, 0.4986], ["Y", 0.9958, 0.8934, 0.7279], ["O", 0.0297, 0.031, 0.7873], ["O", 0.2745, 0.7333, 0.5041], ["O", 0.2468, 0.0013, 0.8738], ["O", 0.4276, 0.023, 0.599], ["Hf", 0.7317, 0.7012, 0.7619], ["Hf", 0.9606, 0.0667, 0.635], ["Y", 0.4035, 0.8587, 0.7503], ["O", 0.6718, 0.1159, 0.6967], ["O", 0.757, 0.7888, 0.9038], ["O", 0.7857, 0.576, 0.7112], ["O", 0.319, 0.7516, 0.8592], ["O", 0.6027, 0.5722, 0.7863], ["Y", 0.4756, 0.715, 0.6416], ["O", 0.1226, 0.5538, 0.5855], ["O", 0.8223, 0.2083, 0.638], ["O", 0.0357, 0.2643, 0.8671], ["O", 0.7868, 0.273, 0.8655], ["O", 0.6562, 0.9869, 0.5648], ["O", 0.243, 0.3328, 0.6976], ["Hf", 0.4706, 0.3837, 0.6252], ["O", 0.9904, 0.0279, 0.8723], ["O", 0.9424, 0.7521, 0.9627], ["Hf", 0.9333, 0.8913, 0.9216], ["Hf", 0.978, 0.5335, 0.719], ["O", 0.3105, 0.3886, 0.5971], ["O", 0.9892, 0.2817, 0.954], ["O", 0.9493, 0.0892, 0.7024], ["O", 0.1576, 0.2665, 0.5011], ["O", 0.6757, 0.7294, 0.6023], ["O", 0.4855, 0.2653, 0.9451], ["Hf", 0.9489, 0.5447, 0.562], ["Y", 0.1359, 0.3708, 0.6297], ["O", 0.8904, 0.5225, 0.6315], ["Hf", 0.7796, 0.3755, 0.6108], ["O", 0.4422, 0.3962, 0.7448], ["O", 0.3604, 0.6524, 0.7651], ["O", 0.029, 0.7934, 0.8743], ["Hf", 0.9608, 0.6622, 0.8326], ["Y", 0.1004, 0.2057, 0.7321], ["Hf", 0.3902, 0.2169, 0.7255], ["O", 0.2784, 0.7205, 0.6152], ["O", 0.7925, 0.0076, 0.9454], ["O", 0.9565, 0.7283, 0.585], ["O", 0.2754, 0.9438, 0.7928], ["O", 0.4481, 0.9799, 0.4895], ["O", 0.6657, 0.4011, 0.6652], ["O", 0.7955, 0.5475, 0.8644], ["O", 0.4562, 0.2198, 0.6626], ["Y", 0.6432, 0.1448, 0.8985], ["Y", 0.3173, 0.5987, 0.5551], ["O", 0.1196, 0.6241, 0.4558], ["O", 0.6109, 0.2922, 0.5926], ["Hf", 0.1506, 0.3689, 0.8248], ["O", 0.8074, 0.1624, 0.7707], ["O", 0.694, 0.3621, 0.7512], ["O", 0.3041, 0.4582, 0.9497], ["Y", 0.2729, 0.0111, 0.6469], ["O", 0.7578, 0.503, 0.559], ["Hf", 0.9158, 0.1548, 0.8266], ["Y", 0.9173, 0.4031, 0.9012], ["Y", 0.1293, 0.139, 0.9125], ["Hf", 0.6742, 0.6195, 0.9073], ["O", 0.5031, 0.543, 0.5914], ["O", 0.7383, 0.0342, 0.8413], ["O", 0.7993, 0.8523, 0.7288], ["O", 0.6006, 0.6934, 0.7027], ["O", 0.4353, 0.5236, 0.6748], ["O", 0.3964, 0.87, 0.6803], ["Y", 0.7971, 0.7245, 0.6574], ["Y", 0.3686, 0.1167, 0.8284], ["O", 0.5139, 0.981, 0.8787], ["O", 0.8399, 0.9234, 0.6315], ["O", 0.5912, 0.8435, 0.786], ["O", 0.4827, 0.0898, 0.7647], ["O", 0.0706, 0.969, 0.9553], ["O", 0.1355, 0.4836, 0.7635], ["Hf", 0.4209, 0.6237, 0.8289], ["O", 0.4705, 0.7746, 0.9499], ["O", 0.2626, 0.0865, 0.7121], ["O", 0.1218, 0.1639, 0.6335], ["O", 0.8324, 0.2488, 0.4924], ["O", 0.8743, 0.8853, 0.4709], ["O", 0.4738, 0.7553, 0.5603], ["O", 0.521, 0.2563, 0.8548], ["O", 0.6287, 0.6271, 0.9804], ["Hf", 0.1217, 0.9152, 0.8291], ["O", 0.1292, 0.6107, 0.9831], ["O", 0.8987, 0.5901, 0.7764], ["O", 0.7744, 0.4838, 0.9493], ["O", 0.0468, 0.5076, 0.8553], ["O", 0.0094, 0.2855, 0.7895], ["O", 0.9891, 0.7111, 0.6894], ["O", 0.2621, 0.2444, 0.7843], ["Hf", 0.6661, 0.864, 0.8508], ["O", 0.9587, 0.3541, 0.7009], ["Y", 0.8323, 0.8915, 0.5591], ["Hf", 0.2865, 0.5014, 0.7246], ["Hf", 0.6228, 0.6271, 0.548], ["O", 0.6292, 0.1263, 0.4659], ["O", 0.3533, 0.3907, 0.4719], ["Hf", 0.3994, 0.3765, 0.8987], ["O", 0.0587, 0.7778, 0.7885], ["O", 0.937, 0.0746, 0.5674], ["O", 0.1521, 0.5538, 0.6773], ["O", 0.302, 0.9638, 0.956], ["O", 0.5088, 0.5519, 0.5004], ["O", 0.9607, 0.348, 0.576], ["O", 0.5432, 0.4949, 0.8806], ["Hf", 0.1036, 0.7064, 0.6323], ["Hf", 0.4921, 0.9311, 0.5491], ["O", 0.1544, 0.1497, 0.9891], ["Y", 0.6153, 0.1117, 0.6259], ["Hf", 0.9877, 0.2101, 0.5234], ["O", 0.0272, 0.0611, 0.4874], ["O", 0.3206, 0.4759, 0.8431], ["O", 0.27, 0.2598, 0.8759], ["O", 0.6285, 0.126, 0.9807]]}, "definitions": "The barrier for holes is the channel's valence edge less the insulator's, and that for electrons is the insulator's conduction edge less the channel's. By our own rule, the glass's valence edge passes over one filled level for every 20 anions, which in oxides usually puts it 0.2 to 0.7 eV under the highest, and with nitrogen can put it further. Its conduction edge passes over up to as many empty levels that are spread over fewer than ten atoms.", "run_times": ["r²SCAN and HSE06 on the channel's crystal in our DFT code (8 atoms): 26 s on 16 vCPUs (Intel Xeon).", "melt, quench and vibrations of the glass with PET-MAD, 6 runs (98 atoms): 840 to 2,574 s each on 4 vCPUs (AMD EPYC, Intel Xeon).", "r²SCAN relaxation of the glass in our DFT code, 6 runs (98 atoms): 110 to 1,325 s each on 16 vCPUs (AMD EPYC, Intel Xeon).", "levels of the glass in our DFT code, once with HSE06 and twice with dielectric-dependent PBE0, 6 runs (98 atoms): 412 to 1,794 s each on 16 vCPUs (AMD EPYC, Intel Xeon).", "melt and quench of the insulator on the channel with PET-MAD, 10 runs (216 atoms): 438 to 1,717 s each on 16 vCPUs (AMD EPYC, Intel Xeon).", "r²SCAN relaxation of the stack in our DFT code, 10 runs (216 atoms): 121 to 607 s each on 16 vCPUs (AMD EPYC, Intel Xeon)."]}